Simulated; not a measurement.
{"formula": "YbP", "space_group": "Fm-3m", "property": "relaxed structure and ground state", "method": {"name": "OFR2", "program": "VASP 6.6.1", "in_general": "The crystal is relaxed with density functional theory in VASP, a plane-wave PAW code, using OFR2, a meta-GGA functional that takes the density's Laplacian in place of the orbitals' kinetic energy, with spin. DFT starts from a learned potential's guess (PET-MAD or PET-OMat) where that lies near the starting structure, and from the starting structure too where the guess goes far. A few collinear magnetic orders are tried wherever a moment survives, and the relaxation keeps the starting symmetry unless such an order lowers it. All this is at 0 K, for perfectly ordered crystals, without zero-point energy, spin–orbit coupling, a Hubbard U or long-range dispersion forces. VASP gives the energies, forces and stresses, and our own optimiser moves the atoms and the cell, with the stress corrected for the finite cutoff. In our tests 14 of 17 magnets with up to four atoms gave a result, for 4 to 38 core-hours each, and most larger ones hadn't after three hours on 16 CPUs. Its stress missed its energy's slope by enough to move the volumes of elemental H, Mn and Fe by 4 to 5%, and its forces on Zr were noisy by up to 0.08 eV/Å. Two elements that it doesn't take here converged in it to energies that seem too low by over 0.1 eV per atom, and a compound could do the same.", "caveats": ["In our tests this functional took one or more elements, which it isn't run on, to energies that seem too low by over 0.1 eV per atom. A compound could do the same."]}, "notes": ["This is the lowest state found from two collinear starts."], "values": {"volume_Å3_per_atom": 21.42, "density_g_per_cm3": 7.91, "formation_energy_eV_per_atom": -1.364, "band_gap_eV": 0.0, "magnetic_order": "none"}, "structure": {"cell": {"a": 5.555}, "sites": [["Yb", "4a", 0, 0, 0], ["P", "4b", 0.5, 0.5, 0.5]], "relaxed_in": "OFR2", "starting_structure": "a calculated one from the Materials Project", "before_relaxation": {"space_group": "Fm-3m", "cell": {"a": 5.8}, "sites": [["Yb", "4a", 0, 0, 0], ["P", "4b", 0.5, 0.5, 0.5]]}}, "notes_on_the_results": {"notes": ["Relaxed YbP: space group Fm-3m, 2 atoms in the primitive cell, 21.42 Å³ per atom, 7.91 g/cm³", "Neighbours: Yb has 6 P at 2.78 Å [YbP₆ octahedron]. P has 6 Yb at 2.78 Å. The shortest Yb–Yb distance is 3.93 Å.", "Formation energy: −1.364 eV per atom, from fcc Yb (space group Fm-3m) and black P (space group Cmce; measured enthalpies usually start from red P or else from white P, which lies higher).", "Yb's 4f electrons are in the valence. Functionals often place such levels poorly, and we haven't tested OFR2 on them.", "Magnetism: no moments.", "Band gap (OFR2): none, so it is a metal. The density of states at the Fermi level, averaged over about 0.1 eV, is 1.59 per eV per atom."]}, "run_times": {"this_calculation": ["VASP, OFR2 single point, 3 runs (2 atoms, light settings): from 23 s (1,024 k-points) to 52 s (1,024 k-points, spin-polarised) on 4 vCPUs (Intel Xeon), summing to 1.9 min.", "The learned potential PET-OMat, finite-difference Hessian to precondition DFT's relaxation, 5 runs (2 atoms): 10 to 14 s each on 4 vCPUs, summing to 59 s.", "VASP, OFR2 relaxation, 4 runs (2 atoms, spin-polarised): from 3.7 min (14×14×14 k-mesh, 3 steps) to 54 min (1,024 k-points, 4 steps) on 16 vCPUs (AMD EPYC), summing to 1.7 h.", "VASP, OFR2 relaxation (2 atoms, 14×14×14 k-mesh, 3 steps): 1.9 min on 4 vCPUs (Intel Xeon).", "VASP, OFR2 single point with band energies (2 atoms, 1,024 k-points, bands at 108 k-points): 75 s on 4 vCPUs (AMD EPYC).", "Together these used 27 vCPU-hours."]}}